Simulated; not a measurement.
{"formula": "La4Rh3Bi8", "space_group": "P-4m2", "property": "magnetic ground state among collinear orders", "method": {"name": "r²SCAN+rVV10", "program": "dft", "known_error": "On metals with no moment on V to Ni or in an f shell in our tests, it told rightly whether a magnet has a net moment or is an antiferromagnet in 4 of 7, gave moments to 7 of 18 that have no magnetic order, and made weak magnets' moments several times too large. Its competing phases and elements may have used any of our builds. Put on one zero, their energies agreed within 0.13 meV per atom in nine of ten, but about one magnetic run in fifty ended in another state."}, "notes": ["The moments are spins alone, and a site's is that within a sphere whose radius is about 0.4 of its atom's shortest bond.", "A label such as Rh1 counts that element's sites, in the structure's order.", "The values with spin–orbit coupling rest on a further run, with no atom moved and the spins started along c. All the others leave it out.", "The magnetic orders were compared without spin–orbit coupling, which is strong on Rh, and can change which is lowest."], "caution": "Some of these results are doubtful; see the notes after them.", "values": {"magnetic_order": "ferromagnetic", "kind_of_order_is_decided_in_this_method": false, "net_moment_μB_per_formula_unit": 0.87, "magnetisation_T": 0.024, "site_moments_μB": {"Rh1": 0.42, "Rh2": 0.43}, "spin_polarisation_at_fermi_level_percent": -1, "with_spin_orbit": {"sizes_of_spin_moments_μB": {"Rh": {"from": 0.0, "to": 0.44}}, "net_spin_moment_μB_per_formula_unit": 0.93}, "without_it_on_the_same_k_points": {"sizes_of_spin_moments_μB": {"Rh": {"from": 0.01, "to": 0.45}}, "net_spin_moment_μB_per_formula_unit": 0.99}, "list_of_orders": [{"order": "parallel spins", "energy_meV_per_magnetic_atom": 0}, {"order": "spins opposed in none of the Rh1–Rh2 pairs at 3.27 Å, none of the Rh2–Rh2 pairs at 4.62 Å and all of the Rh1–Rh1 pairs at 19.81 Å", "energy_meV_per_magnetic_atom": 0.6}, {"order": "spins opposed in half of the Rh1–Rh2 pairs at 3.27 Å, all of the Rh2–Rh2 pairs at 4.62 Å and all of the Rh1–Rh1 pairs at 19.81 Å (0.2 μB on Rh)", "energy_meV_per_magnetic_atom": 11.3}]}, "structure": {"cell": {"a": 4.613, "c": 19.88}, "sites": [["La", "2g", 0, 0.5, 0.1186], ["La", "2g", 0, 0.5, 0.6142], ["Rh", "1a", 0, 0, 0], ["Rh", "1b", 0.5, 0.5, 0], ["Rh", "1c", 0.5, 0.5, 0.5], ["Bi", "2e", 0, 0, 0.2517], ["Bi", "2f", 0.5, 0.5, 0.2524], ["Bi", "2g", 0, 0.5, 0.4329], ["Bi", "2g", 0, 0.5, 0.9246]], "relaxed_in": "r²SCAN+rVV10", "starting_structure": "a calculated one from the Alexandria database"}, "ground_state": {"method": "r²SCAN+rVV10", "program": "dft", "energy_above_hull_meV_per_atom": 50}, "notes_on_the_results": {"notes": ["By their coarse meshes of k-points, the list's energies can be several meV off.", "The polarisation is averaged over about 0.1 eV, and is negative since it favours the minority spin.", "The magnetic order is undecided, since the lowest states are too close to rank with confidence. One of them has opposed spins and no net moment, and the values are for another. DFT often gives a metal weak moments that the real one lacks, so this one's may not be real.", "No state is clearly lower than this one, of those found from ten collinear starts. The list's distances and energies, per magnetic atom, are from rougher runs with fewer k-points, on the structure relaxed from parallel spins. With the two compared states relaxed and with the full k-points, the best other state lies 0.1 meV per magnetic atom lower. That is so slight that parallel spins are shown by convention. The list leaves out further states, from +11.3 up. The atoms that count as magnetic here are 2/3 of the Rh."]}}